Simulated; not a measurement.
{"formula": "RbLiZn2O3", "space_group": "P4_2/mnm", "property": "lattice thermal conductivity", "of": {"temperature_K": 300}, "method": {"name": "the phonons' Boltzmann equation with three-phonon, four-phonon and isotope scattering, and wave-like tunnelling between branches, on forces from r²SCAN", "program": "The DFT code, phono3py 4.13 and FourPhonon 1.3, with our own scripts for the force constants", "known_error": "In our test of r²SCAN near 300 K on 44 crystals that are bonded in three dimensions, it lay typically 13% above single crystals' measured values and 50% above polycrystals', and one in ten was off by a factor of 2."}, "notes": ["The conductivity is a mean over directions, for the perfect lattice as it is at 0 K, whether or not that survives to this temperature.", "The force constants were fitted to the forces in 50 randomly displaced supercells, with Born charges found by perturbation theory with r²SCAN.", "The strongest bonds set the cubic forces' share, which says little of a loosely held atom.", "The carriers' medians are weighted by the heat that each mode carries, and that of the free path needn't be the product of the other two. These medians follow whichever modes still carry the heat, so more scattering can raise them.", "The carriers' speed along a direction is only its part that way, and the figures that name no direction are of the mean.", "Branches are counted from the lowest at each wavevector.", "The phonons' mesh has 325 wavevectors, and a listed mode's share of the heat is that of all its equivalent wavevectors together. The modes nearest Γ also stand for the longer waves that the mesh misses, so their shares, and those of the lowest frequencies, depend on the mesh.", "Tunnelling between branches is in the conductivity, and is left out of the shares of the heat and of the medians.", "Wavevectors q are in the reciprocal axes of the conventional cell.", "The remaining notes are on the crystal's structure and ground state.", "The gap in r²SCAN is typically 20 to 30% too narrow, by our tests."], "structure": {"cell": {"a": 10.308, "c": 3.419}, "sites": [["Rb", "4f", 0.1095, 0.1095, 0], ["Li", "4g", 0.2015, 0.7985, 0], ["Zn", "8i", 0.1718, 0.4271, 0], ["O", "4f", 0.3583, 0.3583, 0], ["O", "8i", 0.1545, 0.6143, 0]], "relaxed_in": "r²SCAN", "starting_structure": "a measured one from the Crystallography Open Database"}, "values": {"conductivity_W_per_m_K": 3.9, "conductivity_by_axis_W_per_m_K": {"a": 2.8, "b": 2.8, "c": 6.0}, "isotopically_pure_conductivity_W_per_m_K": 3.9, "conductivity_in_100_nm_grains_W_per_m_K": 2.7, "conductivity_by_axis_within_one_100_nm_grain_W_per_m_K": {"a": 1.8, "b": 1.8, "c": 4.7}, "frequency_below_which_heat_is_carried_in_100_nm_grains_cm-1": {"50%": 70, "90%": 164}, "percent_of_heat_by_the_lowest_three_branches_in_100_nm_grains": 42, "lattice_thermal_diffusivity_mm2_per_s": 1.5, "isochoric_heat_capacity_MJ_per_m3_K": 2.6, "heat_carriers": {"median_free_path_nm": 27, "median_speed_km_per_s": 2.4, "median_lifetime_ps": 10, "percent_of_heat_capacity_that_carries_half_the_heat": 0.81}, "heat_carriers_along_the_best_direction": {"median_speed_km_per_s": 1.6, "median_lifetime_ps": 6.8, "percent_of_heat_capacity_that_carries_half_the_heat": 1.8}, "heat_carriers_along_the_worst_direction": {"median_speed_km_per_s": 1.8, "median_lifetime_ps": 21, "percent_of_heat_capacity_that_carries_half_the_heat": 0.16}, "frequency_below_which_heat_is_carried_cm-1": {"50%": 50, "90%": 137}, "percent_of_heat_by_frequency_cm-1": {"0 to 20": 9, "20 to 40": 23, "40 to 60": 25, "60 to 80": 12, "80 to 100": 11, "100 to 120": 8, "120 to 140": 3, "140 to 160": 3, "160 to 180": 1, "180 to 200": 1, "over 200": 5}, "percent_of_heat_by_branch": {"1": 17, "2": 25, "3": 15, "4": 3, "5": 2, "6": 1, "7 to 84": 37}, "modes_that_carry_the_most_heat": [{"branch": 2, "at": "q = (1/5, 0, 0)", "equivalent_wavevectors": 4, "frequency_cm-1": 18, "speed_km_per_s": 2.7, "lifetime_ps": 120, "percent_of_heat": 5.9}, {"branch": 3, "at": "q = (0, 0, 1/13)", "equivalent_wavevectors": 2, "frequency_cm-1": 41, "speed_km_per_s": 5.2, "lifetime_ps": 36, "percent_of_heat": 4.0}, {"branch": 3, "at": "q = (1/5, 0, 0)", "equivalent_wavevectors": 4, "frequency_cm-1": 32, "speed_km_per_s": 4.7, "lifetime_ps": 25, "percent_of_heat": 3.6}, {"branch": 2, "at": "q = (1/5, 0, 1/13)", "equivalent_wavevectors": 8, "frequency_cm-1": 27, "speed_km_per_s": 2.7, "lifetime_ps": 39, "percent_of_heat": 3.6}, {"branch": 3, "at": "q = (1/5, 1/5, 0)", "equivalent_wavevectors": 4, "frequency_cm-1": 46, "speed_km_per_s": 4.9, "lifetime_ps": 24, "percent_of_heat": 3.3}, {"branch": 1, "at": "q = (1/5, 0, 1/13)", "equivalent_wavevectors": 8, "frequency_cm-1": 27, "speed_km_per_s": 2.7, "lifetime_ps": 35, "percent_of_heat": 3.3}, {"branch": 2, "at": "q = (1/5, 1/5, 1/13)", "equivalent_wavevectors": 8, "frequency_cm-1": 34, "speed_km_per_s": 2.8, "lifetime_ps": 36, "percent_of_heat": 3.1}, {"branch": 1, "at": "q = (1/5, 0, 0)", "equivalent_wavevectors": 4, "frequency_cm-1": 17, "speed_km_per_s": 2.6, "lifetime_ps": 60, "percent_of_heat": 2.7}], "heat_capacity_weighted_anharmonic_linewidth_percent_of_frequency": 2.4, "cubic_forces_at_classical_thermal_displacements_percent_of_harmonic": 24, "four_phonon_percent_of_heat_carrying_phonons_scattering": 9, "tunnelling_percent_of_conductivity": 7}, "ground_state": {"method": "r²SCAN", "program": "dft", "energy_above_hull_meV_per_atom": 0, "magnetic_order": "none"}, "notes_on_the_results": {"notes": ["The conductivity would be 11% higher without four-phonon scattering, and 3% lower in the relaxation-time approximation.", "Our own correction for the longest sound waves, which phono3py's mesh samples poorly, gives 13% of the conductivity.", "The grains' walls are taken to scatter every phonon. The conductivity in grains includes 0.28 W/(m K) of tunnelling, which was calculated again with the walls' scattering added to the modes' widths. The values by axis within one grain include tunnelling.", "Tunnelling isn't calculated again for the mean values without four-phonon scattering and with one isotope of each element, but is held at 0.28 W/(m K).", "By the fitted force constants, the lowest optical mode at Γ is 50 cm⁻¹, moving the atoms mostly along c, with 93% of its kinetic energy on Rb; and the lowest mode of the waves that double the cell, at X, is 39 cm⁻¹, moving the atoms mostly along c, with 58% of its kinetic energy on Rb, 30% on Zn and 11% on O. Under 40 cm⁻¹ the fit can be off by tens of cm⁻¹, and can hide a weak instability. A mode can be low because its atoms are heavy, so these shares needn't show which atom is held most loosely.", "A separate calculation of its harmonic spectrum, by frozen waves, found no imaginary mode at its own wavevectors."]}, "run_times": {"this_property": ["Drawing of randomly displaced supercells: 1 s on 4 vCPUs (AMD EPYC).", "r²SCAN single point, 54 runs: from 9 s (140 atoms, 1 k-point) to 38 s (140 atoms, 2×2×2 k-mesh) on 16 vCPUs, summing to 15 min.", "r²SCAN DFPT permittivity and Born charges with their ground state (28 atoms, 40 k-points, further k-points of its own for the field's response): 26 s on 16 vCPUs (AMD EPYC).", "phono3py and FourPhonon, phonon Boltzmann transport with three-phonon scattering and randomly sampled four-phonon processes, after a fit of force constants to given forces (28 atoms, 325 three-phonon q-points): 6.2 min on 16 vCPUs (Intel Xeon).", "Together these used 5.8 vCPU-hours."]}}